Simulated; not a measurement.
{"formula": "BaBi7Ti6O24", "space_group": "P1", "property": "refractive index and optical absorption", "method": {"name": "r²SCAN by independent particles, moved to HSE06's gap, without excitons, local fields, phonons or spin–orbit coupling", "program": "dft", "known_error": "We have no test on magnets, and in our tests on 54 other crystals with direct gaps over 1.2 eV, it missed the refractive index measured below the gap by 3% on average."}, "notes": ["The onsets share the error of HSE06's gap. We have no test on such magnets, and in our tests on 44 magnetic insulators of 3d metals HSE06 missed the measured gap by 0.7 eV on average.", "Coordinates of k are in the reciprocal axes of the conventional cell.", "The remaining notes are on the crystal's structure and ground state.", "r²SCAN can choose the wrong magnetic order, or give one to a crystal that really has none."], "caution": "Some of these results are doubtful; see the notes after them.", "values": {"refractive_index_at_long_wavelengths": 2.48, "electronic_permittivity": 6.16, "refractive_index_at_589_nm": 2.57, "refractive_index_at_589_nm_by_polarisation": {"at 20° from b": 2.51, "at 39° from c": 2.56, "at 32° from a": 2.66}, "birefringence_at_long_wavelengths": 0.137, "birefringence_at_589_nm": 0.152, "abbe_number": null, "onset_of_direct_absorption_at_1_per_μm_eV": 1.32, "onset_above_band_gap_eV": 0.45, "onset_of_direct_absorption_at_10_per_μm_eV": 4.31, "direct_absorption_at_589_nm_per_μm": 4.2, "efficiency_of_an_ideal_solar_cell_0.5_μm_thick_by_direct_absorption_percent": 17.9}, "structure": {"cell": {"a": 5.39, "b": 5.407, "c": 17.317, "alpha": 99.02, "beta": 90.39, "gamma": 90.18}, "sites": [["Ba", "1a", 0.0038, -0.0096, -0.0021], ["Bi", "1a", 0.0101, 0.7908, 0.6893], ["Bi", "1a", 0.4817, 0.2895, 0.6898], ["Bi", "1a", 0.4819, 0.5859, 0.2638], ["Bi", "1a", 0.5123, 0.7045, 0.5396], ["Bi", "1a", 0.5247, 0.4523, 0.9695], ["Bi", "1a", 0.9723, 0.2062, 0.5395], ["Bi", "1a", 0.9887, 0.106, 0.2525], ["Ti", "1a", 0.0039, 0.425, 0.8539], ["Ti", "1a", 0.476, 0.1922, 0.3802], ["Ti", "1a", 0.4809, 0.0675, 0.1294], ["Ti", "1a", 0.4889, 0.9131, 0.8538], ["Ti", "1a", 0.9904, 0.5686, 0.1279], ["Ti", "1a", 0.988, 0.7039, 0.3809], ["O", "1a", 0.0132, 0.3707, 0.7524], ["O", "1a", 0.069, 0.6862, 0.253], ["O", "1a", 0.178, 0.0167, 0.3818], ["O", "1a", 0.1783, 0.291, 0.1349], ["O", "1a", 0.2361, 0.0196, 0.6171], ["O", "1a", 0.2392, 0.6915, 0.8822], ["O", "1a", 0.2677, 0.795, 0.12], ["O", "1a", 0.2508, 0.1978, 0.8856], ["O", "1a", 0.2509, 0.5196, 0.6174], ["O", "1a", 0.2811, 0.5102, 0.3768], ["O", "1a", 0.4134, 0.169, 0.2541], ["O", "1a", 0.4758, 0.8748, 0.7522], ["O", "1a", 0.5172, 0.0856, 0.0249], ["O", "1a", 0.5593, 0.2585, 0.482], ["O", "1a", 0.6942, 0.9124, 0.3441], ["O", "1a", 0.6971, 0.395, 0.1631], ["O", "1a", 0.7363, 0.0232, 0.6176], ["O", "1a", 0.7357, 0.1961, 0.8845], ["O", "1a", 0.734, 0.6798, 0.8816], ["O", "1a", 0.7715, 0.8879, 0.1486], ["O", "1a", 0.7498, 0.5233, 0.6175], ["O", "1a", 0.7572, 0.4292, 0.3458], ["O", "1a", 0.9219, 0.7587, 0.4834], ["O", "1a", 0.9192, 0.5044, 0.0227]], "relaxed_in": "r²SCAN", "starting_structure": "a guess, made by putting other elements into another crystal's structure, and relaxing or resizing it with learned potentials"}, "ground_state": {"method": "r²SCAN", "program": "dft", "energy_above_hull_meV_per_atom": 20, "magnetic_order": "ferromagnetic", "kind_of_order_is_decided_in_this_method": false}, "notes_on_the_results": {"notes": ["Every transition is moved up by 0.77 eV, which makes the least direct gap 1.16 eV, as in HSE06. The band gap in HSE06 is 0.87 eV, and without a phonon or the flip of a spin nothing is absorbed between the two.", "The transition across r²SCAN's least direct gap, at the zone-boundary point k = (0, 0, 0.5), is forbidden or nearly so: its Kane energy 2|p|²/m is under 0.01 eV. No transition at that point up to 3.0 eV higher has a mean Kane energy of 1 eV.", "Some polarisation reaches 1 per μm at 1.31 eV, and at 1.51 eV all of them do, a spread of 0.21 eV. The first polarisation lies at 32° from b and the last at 36° from c, 40° apart.", "Up to 8 eV, the mean ε₂, smoothed by 0.1 eV, has peaks of 1.5 at 1.4 eV and 1.5 at 2.5 eV.", "Light of 589 nm lies above the direct gap, so the index there is the real part of a complex one, which we haven't tested and which can change fast with the wavelength. The mean index doesn't rise from 656 nm to 486, where it is 2.57 and 2.45, so it has no Abbe number.", "Sunlight (AM1.5G) offers 52.1 mA/cm² above the band gap of 0.87 eV, of which a film 500 nm thick on a mirror, with no reflection at its front, absorbs 34.0 by direct transitions. With only the radiative loss of a perfect absorber with that gap, a film's efficiency would be 17.9%. That is as uncertain as the absorption near the edge.", "The shift exceeds the gap that it corrects, so the strength of the absorption near the edge is uncertain. Where that absorption is strong, the index is uncertain too, even at long wavelengths. In a magnet one shift for all transitions is crude, and those within an ion's own shell, which colour many such crystals, are missing. If p, d or f levels of Bi form a band edge, spin–orbit coupling mixes them, which can brighten a weak or forbidden transition, though not one that parity forbids, and can shrink the spread between polarisations.", "The remaining notes are on the crystal's structure and ground state.", "The magnetic order is undecided, since the lowest states are too close to rank with confidence.", "The gap depends on the order: in r²SCAN and on the same k-points, another state, with opposed spins and no net moment, has a gap that is 0.17 eV wider.", "The ground state's band edges weren't searched for again with spin–orbit coupling, so its gap with that may be too wide.", "In r²SCAN, a gap as narrow as this crystal's is often half the real one, or less."]}, "run_times": {"this_property": ["HSE06 single point with band energies (38 atoms, 16 k-points, bands at 8 k-points, spin-polarised): 2.1 min on 32 vCPUs (AMD EPYC).", "PBEsol+U single point (38 atoms, 9 k-points, spin-polarised): 37 s on 4 vCPUs (AMD EPYC).", "HSE06 single point (38 atoms, 16 k-points, spin-polarised): 2.2 min on 16 vCPUs (AMD EPYC).", "r²SCAN single point with independent-particle optics (38 atoms, 98 k-points, 310 bands, k·p interpolation between the k-points, spin-polarised): 7.1 min on 16 vCPUs (AMD EPYC).", "r²SCAN single point with independent-particle optics (38 atoms, 98 k-points, 1 k-point for the optics, 79 empty bands, spin-polarised): 5.4 min on 16 vCPUs (AMD EPYC).", "Together these used 5.1 vCPU-hours."]}}